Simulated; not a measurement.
{"formula": "Cu2VO3(AsO4)", "space_group": "Cm", "property": "refractive index and optical absorption", "method": {"name": "r²SCAN by independent particles, moved to HSE06's gap, without excitons, local fields, phonons or spin–orbit coupling", "program": "dft", "known_error": "We have no test on magnets, and in our tests on 54 other crystals with direct gaps over 1.2 eV, it missed the refractive index measured below the gap by 3% on average."}, "notes": ["The onsets share the error of HSE06's gap. In our tests on nine magnetic oxides of copper, HSE06's gap was always wider than the measured one, by 1.4 eV on average.", "The remaining notes are on the crystal's structure and ground state.", "r²SCAN can choose the wrong magnetic order, or give one to a crystal that really has none."], "caution": "Some of these results are doubtful; see the notes after them.", "values": {"refractive_index_at_long_wavelengths": 1.99, "electronic_permittivity": 3.96, "refractive_index_at_589_nm": 2.05, "refractive_index_at_589_nm_by_polarisation": {"at 19° from a": 1.89, "at 41° from c": 2.11, "along b": 2.15}, "birefringence_at_long_wavelengths": 0.232, "birefringence_at_589_nm": 0.259, "abbe_number": 20, "onset_of_direct_absorption_at_1_per_μm_eV": 3.63, "onset_above_band_gap_eV": 0.0, "onset_of_direct_absorption_at_10_per_μm_eV": 3.95, "direct_absorption_at_589_nm_per_μm": 0, "efficiency_of_an_ideal_solar_cell_0.5_μm_thick_by_direct_absorption_percent": 0.8}, "structure": {"cell": {"a": 7.316, "b": 8.199, "c": 4.986, "beta": 111.84}, "sites": [["Cu", "4b", 0, 0.184, 0], ["V", "2a", 0.3165, 0, 0.5581], ["As", "2a", 0.7281, 0, 0.3752], ["O", "2a", 0.1005, 0, 0.2468], ["O", "2a", 0.5118, 0, 0.4332], ["O", "2a", 0.9092, 0, 0.7094], ["O", "4b", 0.2277, 0.3289, 0.1892], ["O", "4b", 0.3279, 0.1642, 0.7586]], "relaxed_in": "r²SCAN", "starting_structure": "a calculated one from the Open Quantum Materials Database"}, "ground_state": {"method": "r²SCAN", "program": "dft", "energy_above_hull_meV_per_atom": 10, "magnetic_order": "antiferromagnetic"}, "notes_on_the_results": {"notes": ["Every transition is moved up by 2.26 eV, which makes the least direct gap 3.63 eV, as in HSE06. That is also its band gap.", "The transition across r²SCAN's least direct gap is weak: its Kane energy 2|p|²/m is 0.03 eV, as a mean over polarisations. No transition at that point up to 3.0 eV higher has a mean Kane energy of 1 eV.", "Some polarisation reaches 1 per μm at 3.63 eV, and at 3.75 eV all of them do, a spread of 0.12 eV. The first polarisation lies at 14° from a and the last along b, 90° apart.", "Up to 11 eV, the mean ε₂, smoothed, has peaks of 2.1 at 4.1 eV, 4.0 at 5.8 eV, 4.5 at 7.4 eV and 3.8 at 8.1 eV.", "The shift exceeds the gap that it corrects, so the strength of the absorption near the edge is uncertain. Where that absorption is strong, the index is uncertain too, even at long wavelengths. In a magnet one shift for all transitions is crude, and those within an ion's own shell, which colour many such crystals, are missing.", "The remaining notes are on the crystal's structure and ground state.", "The crystal's relaxation moved far from the starting structure.", "Without a U, the gap in r²SCAN of a compound with moments on an open d shell can be several times too narrow."]}, "run_times": {"this_property": ["HSE06 single point with band energies (22 atoms, 36 k-points, bands at 9 k-points, spin-polarised): 97 s on 16 vCPUs (AMD EPYC).", "r²SCAN single point with independent-particle optics, 2 runs (22 atoms, 144 k-points, spin-polarised): 48 s (1 k-point for the optics, 38 empty bands) and 21 min (72 empty bands) on 16 vCPUs (AMD EPYC).", "Together these used 6.3 vCPU-hours."]}}